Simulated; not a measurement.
{"formula": "LaZnPO", "space_group": "P4/nmm", "property": "point defect", "of": {"defect": "Ni on Zn's site"}, "method": {"name": "HSE06 supercell at one k-point, with the atoms held where r²SCAN left them after a search in PBEsol, and corrected for its size", "program": "VASP 6.6.1, with our DFT code for the band gap and the permittivities, and pydefect 0.10.1 for the correction", "known_error": "Twelve levels of V to Ni in five semiconductors, none an oxide or halide, lay 0.2 eV too near the valence band on average and up to 0.75."}, "notes": ["Charges from +2 to −2 were calculated, in a supercell of 64 atoms whose images lie 11.4 Å apart. There, at one mean-value k-point, away from Γ, VASP relaxed 21 defect structures with PBEsol, and then, with r²SCAN, the best at each charge that the defect held. A relaxation stops, often at its first step in the second functional, once it is predicted to gain under 4 meV more in the first or 8 meV in the second, and that gain is counted. One that runs out of steps may have up to 50 meV left. The size correction (after Kumagai and Oba) uses a static permittivity of 19 to 26 by axis.", "VASP then ran HSE06 on five of the defect's structures and on the perfect cell, with the atoms held. Those are the states that were stable in r²SCAN or might become so, with any other spin that lay lowest in PBEsol but that neither of the two could hold, and the hybrid hasn't tested any other charge. The valence-band top is the perfect cell's highest level, moved by r²SCAN's step from its k-point to the true top, and the gap of 1.4 eV is HSE06's by our DFT code.", "Where Ni has a partly filled d or f shell, its levels are less sure, since its structures and spins come from semilocal functionals, and a hybrid too can misplace such a shell. Much of the conduction-band bottom lies on La, whose 4f levels r²SCAN misplaces, so the defect's levels are less sure than usual.", "An electron that might trap itself beside it wasn't sought. Only the nearest neighbours are listed, so longer bonds may be left out."], "caution": "Some of these results are doubtful; see the notes after them.", "structure": {"origin_choice": 2, "cell": {"a": 4.028, "c": 8.94}, "sites": [["La", "2c", 0.25, 0.25, 0.3608], ["Zn", "2a", 0.75, 0.25, 0], ["P", "2c", 0.25, 0.25, 0.8388], ["O", "2b", 0.75, 0.25, 0.5]], "relaxed_in": "r²SCAN", "starting_structure": "a calculated one from the Materials Project"}, "values": {"host_band_gap_eV": 1.43, "stable_charges": null, "transition_levels": [{"charges": "+1/0", "above_valence_band_eV": null, "below_conduction_band_eV": null}, {"charges": "0/-1", "above_valence_band_eV": 0.63, "below_conduction_band_eV": 0.8}]}, "ground_state": {"method": "r²SCAN", "program": "our DFT code", "energy_above_hull_meV_per_atom": 0, "magnetic_order": "none"}, "notes_on_the_results": {"notes": ["A carrier is widely spread in the hybrid. In so small a cell its exchange with itself and the size correction then make its level too deep, so that isn't settled.", "As the Fermi level rises through the gap, the defect's charge seems to go from +1 to 0, then −1. (+1/0) isn't settled, and came out 0.03 eV above the valence-band top and 1.40 eV below the conduction-band bottom. (0/−1) lies 0.63 eV above the valence-band top and 0.80 eV below the conduction-band bottom.", "Counting from the valence-band top, the study from r²SCAN's energies, in the same gap, has (0/−1) at 0.80 eV; (−1/−2) at 1.21 eV.", "At a charge of 0, with two unpaired electrons and 77% of the atoms' spin on one Ni, it has 4 P at 2.39 to 2.42 Å and 4 Zn at 2.76 to 2.85 Å, where Zn had 4 P at 2.48 Å and 4 Zn at 2.85 Å. At a charge of −1, with one unpaired electron and 93% of the atoms' spin on one Ni, it has 4 P at 2.44 to 2.47 Å and 4 Zn at 2.74 Å, where Zn had 4 P at 2.48 Å and 4 Zn at 2.85 Å. At a charge of +1, with three unpaired electrons and 58% of the atoms' spin on one Ni, it has 4 P at 2.34 Å and 4 Zn at 2.83 to 2.87 Å, where Zn had 4 P at 2.48 Å and 4 Zn at 2.85 Å.", "At a charge of +1 a carrier has a wide orbital, which in so small a cell gains up to 0.11 eV too much by exchange with itself, so it may be bound that much less.", "The remaining notes are on the crystal's structure and ground state.", "At its size, the gap in r²SCAN is typically 20 to 40% too narrow, by our tests, and can be under half the real one."]}, "run_times": {"this_property": ["Our DFT code, r²SCAN single point (8 atoms, 64 k-points): 7 s on 4 vCPUs (AMD EPYC).", "Our DFT code, HSE06 single point with band energies (8 atoms, 147 k-points, bands at 2 k-points): 52 s on 16 vCPUs (AMD EPYC).", "Our DFT code, r²SCAN single point with band energies (8 atoms, 128 k-points, bands at 4 k-points): 7 s on 4 vCPUs (AMD EPYC).", "Our DFT code, r²SCAN DFPT Γ-point phonons, permittivity and Born charges with their ground state (8 atoms, 144 k-points, 486-point k-mesh for the density and further k-points of its own for the field's response): 33 s on 16 vCPUs (AMD EPYC).", "pydefect, finite-size charge corrections, 26 runs: 2 to 3 s each on 4 vCPUs (AMD EPYC), summing to 57 s.", "Its runs, timed or not, include those on the perfect crystal, and the semilocal search for the defect's structures."]}}